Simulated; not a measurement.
{"series": "Guests making the same hops into vacancies of amorphous Ni₆₀Nb₄₀, in which only the guest changes", "guest": "Zn", "host": "amorphous Ni₆₀Nb₄₀", "what": "One Zn atom on a site of Nb or Ni, hopping into a vacancy of that site's element beside it. A real glass needn't diffuse by vacancies, which can close up, above all when it's warm.", "method": "Plane-wave PAW DFT in our DFT code, in neutral cells at the host's own lattice, with a Gaussian smearing of 0.1 eV and no vibrational terms. r²SCAN relaxed the atoms to about 0.025 eV/Å, and ran climbing-image elastic bands to 0.06, at the one k-point (¼, ¼, ¼) and without the program's default test that a top has only one unstable direction. Its energies are single points with a search for lower electronic states, on a shifted 2×2×2 mesh, with a smooth cutoff centred on 510 eV, and are extrapolated to no smearing. PBEsol and RPBE have the same structures, scaled to the host's volume in that functional, with no relaxation or search of their own, so a very low barrier can come out negative. They start from r²SCAN's state, or for a foreign guest from V to Ni afresh, with a moment on it.", "search": "The learned potential PET-MAD-S 1.6 tried 96 random vacancies, each with up to three of its nearest like atoms. 64 stayed open at both ends of a hop with a barrier, and each took its easiest such hop. r²SCAN ran 12 of them for the host's own atom, and these are among those that it confirmed. So they aren't a fair sample of all its sites, and probably favour that atom over a guest. A guest starts from that atom's band. The potential also relaxed three bowed paths for it, and r²SCAN ran the lowest that went another way, if that was about as low. Other neighbours' hops, and the vacancy's way back round the guest, weren't tried.", "definitions": "The substitution energy is that of exchanging a host atom for the guest, with both elements as reservoirs. It and the binding count from any lower state to which the host relaxed once its atom was put back (host_settled_by_eV). A vacancy's formation energy is against its own element too. The binding is positive where the guest makes the vacancy cheaper to form. The barrier is the path's top over its start. The activation over the host's own atom is the guest's barrier, less that atom's on the same hop and less the binding. An element's reference is its crystal, relaxed in each functional: hexagonal close-packed Zn; body-centred cubic Nb; face-centred cubic Ni (μB an atom: 0.7 in r²SCAN, 0.6 in PBEsol, 0.7 in RPBE). A rate is (kT/h) exp(−barrier/kT), with that prefactor assumed, for a guest that is already at the start. It ignores the hop back, and so is no rate of diffusion. Neighbours lie within 0.45 Å of the sum of the two covalent radii. Charges and volumes are Bader's, and are null where the program warned of unstable basins at or beside the guest, and for Be, whose charges proved erratic. Moments are Hirshfeld's, and in a host that is otherwise no magnet a small one on the cell alone may be an artefact. atoms_near lists those within 3.6 Å of the guest, by their x, y and z from it in Å. band is at the one k-point, and gives each image's distance of the guest from its start in Å, and its energy in eV. Of the other bands, an unfinished one was usually stopped as too high, so its top is no saddle, and one to no well ends under 0.05 eV below its top. band's_warnings are the program's own codes. estimated_change_at_a_relaxed_volume_eV comes from the pressures and the bulk modulus, and isn't included in any value.", "lab_check": "This missed its check. In 14 cases in glasses of metals alone, changes between guests in the main method's mean activation over the host's own atom were set against those in measured activation energies of diffusion (Hahn et al., 1987; Dörner and Mehrer, 1991; Sharma et al., 1994; Faupel et al., 2003). They were off by a mean of 0.28 eV, or 99% of their measured size, and 3 of the 6 over 0.3 eV had the right sign. No barrier, binding, substitution energy or vacancy's energy was checked by itself.", "known_errors": "Sites differ, and one guest's barriers in one host scatter by a median 60% of their mean. A missed path leaves a barrier too high. Twice as many bowed paths from another seed moved 48 barriers by a mean of 0.000 eV (0.0% of their mean size). Going from the one k-point to the mesh moved 1309 barriers of voids and vacancies by a mean of 0.05 eV (5% of their mean size), and a 3×3×3 mesh then moved 16 voids' barriers by a mean of 0.02 eV (1% of their mean size). VASP's r²SCAN, on the same structures, differed from 23 barriers by a mean of 0.005 eV (0.5% of their mean size). The test of a top's order left 13 voids' barriers unchanged, 12 of them in metallic glasses. Three more, in trial cells of nitrides, gave no comparison, as the repeat found a lower start. No larger cell was tried.", "the_host": {"cells": "3 periodic cells with no surface, chosen from four or five for a low energy and no strong Bragg peak, though so small a cell can be partly ordered or demixed. Learned potentials quenched them from the melt (NEP89, under 1 GPa, at about 1, 2 and 6 K/ps). The learned PET-MAD-S 1.6 annealed each briefly and kept whichever of 580 or more local disturbances, swaps of unlike atoms among them, lowered it, and r²SCAN relaxed it to about zero stress. Such a glass can still settle further, and a deposited film can be more porous, less pure or crystalline.", "atoms_in_a_cell": {"Nb": 40, "Ni": 60}, "in_r²SCAN_without_spin": {"density_g_cm3": 8.9, "one_cell's_rough_bulk_modulus_GPa": 210, "states_at_the_Fermi_level_per_eV_and_atom": 0.9, "mean_Bader_charges_e": {"Nb": 0.94, "Ni": -0.62}}}, "over_the_hops": {"on_Nb_sites": {"substitution_energy_eV": {"count": 2, "mean": {"r²SCAN": 0.23, "PBEsol": 0.25, "RPBE": 0.23}, "r²SCAN's_range": [0.21, 0.25], "r²SCAN's_standard_error": 0.02, "methods'_agreement_beyond_0.05_eV": {"on_each_member's_sign": {"agree": 2, "disagree": 0}, "on_each_pair's_order": {"agree": 0, "disagree": 0, "too_close_to_tell": 1}}}, "binding_to_the_vacancy_eV": {"count": 2, "mean": {"r²SCAN": -0.13, "PBEsol": -0.12, "RPBE": -0.07}, "r²SCAN's_range": [-0.23, -0.03], "r²SCAN's_standard_error": 0.1, "methods'_agreement_beyond_0.05_eV": {"on_each_member's_sign": {"agree": 1, "disagree": 0, "too_close_to_tell": 1}, "on_each_pair's_order": {"agree": 1, "disagree": 0}}}, "barrier_eV": {"count": 2, "mean": {"r²SCAN": 0.4, "PBEsol": 0.46, "RPBE": 0.43}, "r²SCAN's_range": [0.34, 0.45], "r²SCAN's_standard_error": 0.06, "methods'_agreement_beyond_0.05_eV": {"on_each_member's_sign": {"agree": 2, "disagree": 0}, "on_each_pair's_order": {"agree": 1, "disagree": 0}}}, "activation_over_the_host's_own_atom_eV": {"count": 2, "mean": {"r²SCAN": -0.27, "PBEsol": -0.28, "RPBE": -0.35}, "r²SCAN's_range": [-0.34, -0.2], "r²SCAN's_standard_error": 0.07, "methods'_agreement_beyond_0.05_eV": {"on_each_member's_sign": {"agree": 2, "disagree": 0}, "on_each_pair's_order": {"agree": 1, "disagree": 0}}}}, "on_Ni_sites": {"substitution_energy_eV": {"count": 2, "mean": {"r²SCAN": 0.38, "PBEsol": 0.47, "RPBE": 0.48}, "r²SCAN's_range": [0.34, 0.42], "r²SCAN's_standard_error": 0.04, "methods'_agreement_beyond_0.05_eV": {"on_each_member's_sign": {"agree": 2, "disagree": 0}, "on_each_pair's_order": {"agree": 1, "disagree": 0}}}, "binding_to_the_vacancy_eV": {"count": 2, "mean": {"r²SCAN": 0.09, "PBEsol": 0.1, "RPBE": 0.11}, "r²SCAN's_range": [0.07, 0.12], "r²SCAN's_standard_error": 0.03, "methods'_agreement_beyond_0.05_eV": {"on_each_member's_sign": {"agree": 2, "disagree": 0}, "on_each_pair's_order": {"agree": 1, "disagree": 0}}}, "barrier_eV": {"count": 2, "mean": {"r²SCAN": 0.12, "PBEsol": 0.1, "RPBE": 0.06}, "r²SCAN's_range": [0.11, 0.12], "r²SCAN's_standard_error": 0.0, "methods'_agreement_beyond_0.05_eV": {"on_each_member's_sign": {"agree": 1, "disagree": 0, "too_close_to_tell": 1}, "on_each_pair's_order": {"agree": 0, "disagree": 0, "too_close_to_tell": 1}}}, "activation_over_the_host's_own_atom_eV": {"count": 2, "mean": {"r²SCAN": -0.31, "PBEsol": -0.3, "RPBE": -0.28}, "r²SCAN's_range": [-0.32, -0.3], "r²SCAN's_standard_error": 0.01, "methods'_agreement_beyond_0.05_eV": {"on_each_member's_sign": {"agree": 2, "disagree": 0}, "on_each_pair's_order": {"agree": 0, "disagree": 0, "too_close_to_tell": 1}}}}}, "hops": [{"hop": 1, "cell": 1, "between_sites_of": "Nb", "barrier_eV": {"r²SCAN": 0.45, "PBEsol": 0.5, "RPBE": 0.5}, "end_over_start_eV": {"r²SCAN": -0.27, "PBEsol": -0.25, "RPBE": -0.11}, "substitution_energy_eV": {"r²SCAN": 0.21, "PBEsol": 0.22, "RPBE": 0.22}, "binding_to_the_vacancy_eV": {"r²SCAN": -0.03, "PBEsol": -0.05, "RPBE": 0.01}, "activation_over_the_host's_own_atom_eV": {"r²SCAN": -0.34, "PBEsol": -0.34, "RPBE": -0.42}, "barrier_of_the_host's_own_atom_eV": {"r²SCAN": 0.83, "PBEsol": 0.89, "RPBE": 0.91}, "vacancy's_formation_energy_with_no_guest_eV": {"r²SCAN": 2.83, "PBEsol": 2.92, "RPBE": 2.54}, "log10_of_the_hop's_rate_per_s": {"100 °C": {"r²SCAN": 6.8, "PBEsol": 6.1, "RPBE": 6.2, "spread": 0.7}, "400 °C": {"r²SCAN": 9.8, "PBEsol": 9.4, "RPBE": 9.4, "spread": 0.4}}, "in_r²SCAN": {"with_no_vacancy": {"distance_from_the_site_Å": 0.1, "neighbours": {"Nb": {"count": 7, "shortest_Å": 2.81, "mean_Å": 2.92}, "Ni": {"count": 5, "shortest_Å": 2.7, "mean_Å": 2.81}}, "charge_e": -0.13, "volume_Å³": 14.7, "moment_μB": 0.0}, "at_the_start": {"neighbours": {"Nb": {"count": 7, "shortest_Å": 2.78, "mean_Å": 2.99}, "Ni": {"count": 4, "shortest_Å": 2.62, "mean_Å": 2.75}}, "charge_e": -0.06, "volume_Å³": 15.0, "moment_μB": 0.0, "atoms_near": "Ni 2.05 -0.71 1.47; Ni -1.88 1.52 -1.27; Nb 0.41 0.78 -2.64; Ni 1.35 -2.44 -0.19; Nb -0.31 -2.19 1.75; Ni 2.21 1.63 -0.73; Nb 1.42 1.90 1.62; Ni -1.67 -0.72 -2.31; Ni 0.26 0.21 2.94; Nb -2.92 -0.48 0.01; Nb -1.80 1.97 1.40; Ni 0.45 -1.87 -2.38; Ni -1.97 -0.38 2.48; Nb -1.30 -2.81 -0.85; Nb -0.25 3.23 -0.32"}, "at_the_top": {"neighbours": {"Nb": {"count": 3, "shortest_Å": 2.76, "mean_Å": 2.97}, "Ni": {"count": 4, "shortest_Å": 2.42, "mean_Å": 2.48}}, "charge_e": 0.09, "volume_Å³": 15.9, "moment_μB": 0.0, "atoms_near": "Ni 0.93 -0.67 2.13; Ni 0.21 -2.40 0.34; Ni 1.13 2.17 -0.43; Ni -0.73 -1.62 -1.84; Nb -1.00 1.06 -2.34; Nb 0.28 2.01 2.06; Nb -1.41 -1.90 2.23; Ni 1.49 -2.42 -1.71; Ni 2.64 -1.83 0.88; Ni 1.59 1.44 -2.79; Nb 3.22 0.69 1.36; Ni -0.90 0.37 3.45"}, "moving_most_across_the_top": "the guest", "at_the_end": {"neighbours": {"Nb": {"count": 3, "shortest_Å": 2.84, "mean_Å": 2.92}, "Ni": {"count": 7, "shortest_Å": 2.52, "mean_Å": 2.61}}, "charge_e": 0.09, "volume_Å³": 14.2, "moment_μB": 0.0}, "jump_Å": 2.74, "neighbours_left_behind": 7, "other_atoms_that_moved_over_1_Å": [], "band": [[0.0, 0.0], [0.1, 0.04], [0.2, 0.07], [0.6, 0.25], [1.3, 0.45], [1.9, 0.28], [2.4, 0.02], [2.6, -0.11], [2.7, -0.2], [2.7, -0.25]], "moved_with_spin": false, "rise_in_the_cell's_pressure_from_start_to_top_GPa": 0.41, "estimated_change_at_a_relaxed_volume_eV": {"barrier": 0.02}}}, {"hop": 2, "cell": 1, "between_sites_of": "Nb", "barrier_eV": {"r²SCAN": 0.34, "PBEsol": 0.41, "RPBE": 0.36}, "end_over_start_eV": {"r²SCAN": -0.13, "PBEsol": -0.1, "RPBE": -0.07}, "substitution_energy_eV": {"r²SCAN": 0.25, "PBEsol": 0.29, "RPBE": 0.25}, "binding_to_the_vacancy_eV": {"r²SCAN": -0.23, "PBEsol": -0.2, "RPBE": -0.15}, "activation_over_the_host's_own_atom_eV": {"r²SCAN": -0.2, "PBEsol": -0.23, "RPBE": -0.27}, "barrier_of_the_host's_own_atom_eV": {"r²SCAN": 0.77, "PBEsol": 0.83, "RPBE": 0.78}, "vacancy's_formation_energy_with_no_guest_eV": {"r²SCAN": 2.2, "PBEsol": 2.27, "RPBE": 2.02}, "log10_of_the_hop's_rate_per_s": {"100 °C": {"r²SCAN": 8.3, "PBEsol": 7.3, "RPBE": 8.0, "spread": 1.0}, "400 °C": {"r²SCAN": 10.6, "PBEsol": 10.1, "RPBE": 10.5, "spread": 0.5}}, "in_r²SCAN": {"with_no_vacancy": {"distance_from_the_site_Å": 0.2, "neighbours": {"Nb": {"count": 5, "shortest_Å": 2.74, "mean_Å": 2.98}, "Ni": {"count": 8, "shortest_Å": 2.41, "mean_Å": 2.64}}, "charge_e": 0.1, "volume_Å³": 12.9, "moment_μB": 0.0}, "at_the_start": {"neighbours": {"Nb": {"count": 3, "shortest_Å": 2.73, "mean_Å": 2.86}, "Ni": {"count": 8, "shortest_Å": 2.44, "mean_Å": 2.64}}, "charge_e": 0.14, "volume_Å³": 13.0, "moment_μB": 0.0, "atoms_near": "Ni 1.57 0.23 -1.85; Ni 0.14 -2.00 -1.42; Ni 1.37 -0.46 2.13; Ni -0.97 -0.45 2.41; Ni 2.06 -1.77 -0.13; Ni 0.90 2.57 -0.03; Nb -2.70 0.04 0.41; Ni -1.45 -2.20 0.83; Ni -1.51 2.38 -0.23; Nb 2.85 0.59 0.36; Nb -0.53 2.05 2.03; Ni -0.53 -0.14 -2.92; Ni -2.20 -1.47 -1.55; Ni -2.39 1.08 -2.09; Nb 0.14 2.37 -2.45"}, "at_the_top": {"neighbours": {"Nb": {"count": 3, "shortest_Å": 2.96, "mean_Å": 3.04}, "Ni": {"count": 6, "shortest_Å": 2.33, "mean_Å": 2.5}}, "charge_e": 0.2, "volume_Å³": 14.2, "moment_μB": 0.0, "atoms_near": "Ni -1.21 0.34 1.96; Ni 1.89 -0.95 -1.02; Ni -0.18 -1.00 -2.15; Ni 1.23 0.97 1.90; Ni -2.09 -1.44 0.51; Ni 1.12 1.17 -2.42; Nb 2.51 1.53 -0.33; Nb -2.82 0.95 -0.25; Nb -0.70 2.81 1.28; Ni 3.13 -0.63 1.03; Ni 0.57 -3.25 -0.86; Ni -2.51 -0.50 -2.24"}, "moving_most_across_the_top": "the guest", "at_the_end": {"neighbours": {"Nb": {"count": 4, "shortest_Å": 2.88, "mean_Å": 3.05}, "Ni": {"count": 7, "shortest_Å": 2.38, "mean_Å": 2.49}}, "charge_e": 0.14, "volume_Å³": 12.8, "moment_μB": 0.0}, "jump_Å": 2.67, "neighbours_left_behind": 6, "other_atoms_that_moved_over_1_Å": [], "band": [[0.0, 0.0], [0.2, 0.05], [0.6, 0.2], [1.2, 0.29], [1.9, 0.16], [2.5, -0.12], [2.7, -0.18]], "moved_with_spin": false, "rise_in_the_cell's_pressure_from_start_to_top_GPa": 0.66, "estimated_change_at_a_relaxed_volume_eV": {"barrier": 0.05}}}, {"hop": 3, "cell": 2, "between_sites_of": "Ni", "barrier_eV": {"r²SCAN": 0.11, "PBEsol": 0.12, "RPBE": 0.08}, "end_over_start_eV": {"r²SCAN": -0.77, "PBEsol": -0.8, "RPBE": -0.72}, "substitution_energy_eV": {"r²SCAN": 0.34, "PBEsol": 0.43, "RPBE": 0.43}, "binding_to_the_vacancy_eV": {"r²SCAN": 0.07, "PBEsol": 0.07, "RPBE": 0.06}, "activation_over_the_host's_own_atom_eV": {"r²SCAN": -0.32, "PBEsol": -0.31, "RPBE": -0.28}, "barrier_of_the_host's_own_atom_eV": {"r²SCAN": 0.36, "PBEsol": 0.36, "RPBE": 0.3}, "vacancy's_formation_energy_with_no_guest_eV": {"r²SCAN": 2.02, "PBEsol": 2.16, "RPBE": 1.91}, "log10_of_the_hop's_rate_per_s": {"100 °C": {"r²SCAN": 11.4, "PBEsol": 11.3, "RPBE": 11.8, "spread": 0.5}, "400 °C": {"r²SCAN": 12.3, "PBEsol": 12.3, "RPBE": 12.5, "spread": 0.2}}, "in_r²SCAN": {"with_no_vacancy": {"distance_from_the_site_Å": 0.1, "neighbours": {"Nb": {"count": 5, "shortest_Å": 2.63, "mean_Å": 2.77}, "Ni": {"count": 5, "shortest_Å": 2.36, "mean_Å": 2.46}}, "charge_e": -0.3, "volume_Å³": 13.3, "moment_μB": 0.0}, "at_the_start": {"neighbours": {"Nb": {"count": 5, "shortest_Å": 2.67, "mean_Å": 2.78}, "Ni": {"count": 4, "shortest_Å": 2.3, "mean_Å": 2.46}}, "charge_e": -0.33, "volume_Å³": 14.9, "moment_μB": 0.0, "atoms_near": "Ni 1.77 0.61 1.33; Ni -1.35 1.23 -1.65; Ni 2.30 0.34 -0.98; Ni 0.77 2.16 -1.11; Nb -2.42 0.76 0.85; Nb 0.48 -0.94 -2.48; Nb -1.41 -2.34 -0.11; Nb -0.42 -1.37 2.48; Nb 0.20 2.68 1.17; Ni -0.41 1.13 2.86; Nb -2.37 -0.76 -2.48"}, "at_the_top": {"neighbours": {"Nb": {"count": 4, "shortest_Å": 2.64, "mean_Å": 2.74}, "Ni": {"count": 4, "shortest_Å": 2.26, "mean_Å": 2.54}}, "charge_e": -0.23, "volume_Å³": 14.9, "moment_μB": 0.0, "atoms_near": "Ni 1.38 1.20 1.32; Ni 2.06 0.86 -1.00; Ni -1.40 1.46 -1.57; Nb 0.12 -0.48 -2.59; Nb -1.85 -1.89 -0.16; Nb -0.81 -0.93 2.51; Nb -2.52 1.14 0.74; Ni 0.53 2.65 -1.01; Ni 2.97 -0.77 1.03; Ni 0.41 -2.94 -1.49; Ni -0.76 1.61 2.85; Nb -0.16 3.21 1.19; Nb 2.76 -1.46 -1.72"}, "moving_most_across_the_top": "the guest", "at_the_end": {"neighbours": {"Nb": {"count": 5, "shortest_Å": 2.72, "mean_Å": 2.81}, "Ni": {"count": 6, "shortest_Å": 2.43, "mean_Å": 2.55}}, "charge_e": -0.2, "volume_Å³": 13.8, "moment_μB": 0.0}, "jump_Å": 2.0, "neighbours_left_behind": 4, "other_atoms_that_moved_over_1_Å": [], "band": [[0.0, 0.0], [0.2, 0.05], [0.6, 0.13], [1.1, -0.06], [1.7, -0.55], [2.0, -0.72], [2.0, -0.71]], "band's_warnings": ["neb_end_point"], "moved_with_spin": false, "rise_in_the_cell's_pressure_from_start_to_top_GPa": -0.04, "estimated_change_at_a_relaxed_volume_eV": {"barrier": 0.0}}}, {"hop": 4, "cell": 3, "between_sites_of": "Ni", "barrier_eV": {"r²SCAN": 0.12, "PBEsol": 0.09, "RPBE": 0.04}, "end_over_start_eV": {"r²SCAN": -0.71, "PBEsol": -0.73, "RPBE": -0.59}, "substitution_energy_eV": {"r²SCAN": 0.42, "PBEsol": 0.52, "RPBE": 0.53}, "binding_to_the_vacancy_eV": {"r²SCAN": 0.12, "PBEsol": 0.13, "RPBE": 0.15}, "activation_over_the_host's_own_atom_eV": {"r²SCAN": -0.3, "PBEsol": -0.3, "RPBE": -0.28}, "barrier_of_the_host's_own_atom_eV": {"r²SCAN": 0.3, "PBEsol": 0.25, "RPBE": 0.17}, "vacancy's_formation_energy_with_no_guest_eV": {"r²SCAN": 1.45, "PBEsol": 1.59, "RPBE": 1.39}, "log10_of_the_hop's_rate_per_s": {"100 °C": {"r²SCAN": 11.3, "PBEsol": 11.7, "RPBE": 12.3, "spread": 1.0}, "400 °C": {"r²SCAN": 12.3, "PBEsol": 12.5, "RPBE": 12.8, "spread": 0.5}}, "in_r²SCAN": {"with_no_vacancy": {"distance_from_the_site_Å": 0.1, "neighbours": {"Nb": {"count": 7, "shortest_Å": 2.56, "mean_Å": 2.8}, "Ni": {"count": 4, "shortest_Å": 2.32, "mean_Å": 2.5}}, "charge_e": -0.4, "volume_Å³": 13.6, "moment_μB": 0.0}, "at_the_start": {"neighbours": {"Nb": {"count": 6, "shortest_Å": 2.57, "mean_Å": 2.71}, "Ni": {"count": 3, "shortest_Å": 2.33, "mean_Å": 2.5}}, "charge_e": -0.45, "volume_Å³": 14.8, "moment_μB": 0.0, "atoms_near": "Ni -0.68 -0.79 2.08; Ni 2.19 -0.67 -1.18; Nb 0.04 -2.05 -1.56; Nb -0.19 1.80 -1.87; Ni -2.16 0.22 -1.45; Nb 0.11 1.78 2.04; Nb 1.85 -0.81 1.83; Nb 2.27 1.62 -0.22; Nb -2.40 -1.48 0.34; Nb -0.15 -3.16 1.09"}, "at_the_top": {"neighbours": {"Nb": {"count": 6, "shortest_Å": 2.55, "mean_Å": 2.79}, "Ni": {"count": 2, "shortest_Å": 2.31, "mean_Å": 2.33}}, "charge_e": -0.31, "volume_Å³": 14.8, "moment_μB": 0.0, "atoms_near": "Ni -0.11 -1.27 1.92; Ni -1.68 -0.25 -1.65; Nb 0.42 1.34 -2.13; Nb 0.85 1.39 2.03; Nb -1.92 -1.98 0.22; Nb 0.59 -2.30 -1.50; Nb 2.30 -1.19 1.47; Ni -1.69 2.28 -0.97; Nb 2.78 1.19 -0.43; Ni 2.80 -1.10 -1.34; Ni 1.15 3.17 0.07; Nb -2.11 0.25 2.63; Ni -3.44 0.05 0.25; Ni -1.32 2.67 1.96"}, "moving_most_across_the_top": "the guest", "at_the_end": {"neighbours": {"Nb": {"count": 3, "shortest_Å": 2.65, "mean_Å": 2.67}, "Ni": {"count": 6, "shortest_Å": 2.27, "mean_Å": 2.4}}, "charge_e": -0.15, "volume_Å³": 12.4, "moment_μB": 0.0}, "jump_Å": 2.62, "neighbours_left_behind": 5, "other_atoms_that_moved_over_1_Å": [], "band": [[0.0, 0.0], [0.7, 0.14], [1.3, -0.03], [1.9, -0.41], [2.2, -0.6], [2.4, -0.64], [2.6, -0.68]], "moved_with_spin": false, "rise_in_the_cell's_pressure_from_start_to_top_GPa": -0.04, "estimated_change_at_a_relaxed_volume_eV": {"barrier": 0.0}}}], "run_times": ["r²SCAN relaxations and elastic bands in our DFT code, for a hop into a vacancy, 4 runs (99 atoms): 28 to 43 s each on one H200.", "searches for lower electronic states, and single points in r²SCAN, PBEsol and RPBE, in our DFT code, 7 runs (99 to 100 atoms): 40 to 126 s each on one H200.", "a search for paths on the learned potential PET-MAD-S 1.6, 4 runs (99 atoms): 503 to 663 s each on 4 vCPUs (AMD EPYC).", "r²SCAN relaxations and elastic bands in our DFT code, for a hop into a vacancy, 4 runs (99 atoms): 22 to 33 s each on one H100.", "searches for lower electronic states, and single points in r²SCAN, PBEsol and RPBE, in our DFT code, 8 runs (99 to 100 atoms): 40 to 148 s each on one H100.", "r²SCAN relaxations in our DFT code, of a guest on the host's site, 4 runs (100 atoms): 147 to 174 s each on 8 vCPUs (AMD EPYC 9755).", "r²SCAN relaxation of an element's crystal in our DFT code, 3 runs (1 to 2 atoms): 7 to 9 s each on 8 vCPUs (AMD EPYC).", "PBEsol relaxation of an element's crystal in our DFT code, 3 runs (1 to 2 atoms): 6 to 7 s each on 8 vCPUs (AMD EPYC).", "RPBE relaxation of an element's crystal in our DFT code, 3 runs (1 to 2 atoms): 6 to 8 s each on 8 vCPUs (AMD EPYC)."]}